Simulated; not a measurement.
{"formula": "Ba3Ag2", "space_group": "R-3", "property": "phonon-limited electrical resistivity", "method": {"name": "An attempt at harmonic phonons and their coupling to each spin's electrons by linear response in PBEsol, without spin–orbit coupling", "program": "dft", "known_error": "It leaves out magnons and disorder of the spins, and in our tests it gave 0.24 to 0.79 times the measured resistivities of seven magnets that are ordered at 300 K, and Fe's current a polarisation of 21%, against 77% measured in a film (arXiv:2412.20531)."}, "notes": ["It's in PBEsol since we don't run r²SCAN's linear response on magnets."], "caution": "The crystal's structure or ground state is in some doubt; see the notes after the results.", "structure": {"cell": {"a": 10.497, "c": 19.448}, "sites": [["Ba", "3a", 0, 0, 0], ["Ba", "6c", 0, 0, 0.2057], ["Ba", "18f", 0.0212, 0.261, 0.5939], ["Ag", "18f", 0.0268, 0.5973, 0.5612]], "relaxed_in": "r²SCAN", "starting_structure": "a calculated one from the Materials Project"}, "values": {"resistivity_300K_microohm_cm": null}, "ground_state": {"method": "r²SCAN", "program": "dft", "energy_above_hull_meV_per_atom": 4, "magnetic_order": "ferromagnetic", "kind_of_order_is_decided_in_this_method": false}, "notes_on_the_results": {"notes": ["No value is given. PBEsol loses its moments, so the response would be of another state than the ground state's. Either state may be the real one.", "The remaining notes are on the crystal's structure and ground state.", "The magnetic order is undecided, since a rougher run with opposed spins, which are slight within the atomic spheres, ended near or below parallel spins and wasn't followed up. DFT often gives a metal weak moments that the real one lacks, so this one's may not be real."]}, "run_times": {"this_property": ["PBEsol single point (15 atoms, 3×3×3 k-mesh, spin-polarised): 30 s on 4 vCPUs (AMD EPYC).", "PBEsol relaxation, 3 runs (15 atoms): from 16 s (162 k-points, 2 steps) to 25 s (162 k-points, spin-polarised, 2 steps) on 16 vCPUs (AMD EPYC), summing to 59 s.", "Together these used 18 vCPU-minutes."]}}